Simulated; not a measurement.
{"formula": "Mg3Pd2Cu", "space_group": "Cmmm", "property": "plasma frequency and Fermi velocity", "method": {"name": "r²SCAN", "program": "The DFT code and BoltzTraP2 26.3.1", "known_error": "In our tests on 28 metals, its plasma frequencies missed the measured ones by 13% in the median and were mostly too high, most of all in the magnets Fe and FeSn, at 1.7 and 2.6 times the measured."}, "notes": ["BoltzTraP2 interpolated the bands from 2356 irreducible k-points. The sums over the Fermi surface are at 300 K, without spin–orbit coupling. The plasma frequency is Drude's, unscreened. All electrons are taken to have one mean free path λ, which isn't calculated. Correlations that make electrons heavier are left out."], "structure": {"cell": {"a": 4.488, "b": 13.476, "c": 3.094}, "sites": [["Mg", "2a", 0, 0, 0], ["Mg", "4i", 0, 0.3329, 0], ["Pd", "4j", 0, 0.1647, 0.5], ["Cu", "2c", 0.5, 0, 0.5]], "relaxed_in": "r²SCAN", "starting_structure": "a calculated one from the Alexandria database"}, "values": {"plasma_frequency_eV": 7.31, "rms_fermi_velocity_1e5_m_per_s": 9.66, "resistivity_times_mean_free_path_1e-16_ohm_m2": 9.45, "lowest_plasma_frequency_eV": 6.44, "highest_plasma_frequency_eV": 7.81, "resistivity_times_mean_free_path_along_best_axis_1e-16_ohm_m2": 8.7, "resistivity_times_mean_free_path_along_worst_axis_1e-16_ohm_m2": 10.5}, "ground_state": {"method": "r²SCAN", "program": "dft", "energy_above_hull_meV_per_atom": 25, "magnetic_order": "none"}, "notes_on_the_results": {"notes": ["The plasma frequency is 7.81 eV along a, 7.62 along b and 6.44 along c, with a root mean square of 7.31. On their own k-mesh, these sums have 0.34 states per eV and atom at the Fermi level.", "The resistivity times λ is 8.70 × 10⁻¹⁶ Ω m² along a, 9.34 along b and 10.5 along c, with a harmonic mean of 9.45."]}, "run_times": {"this_property": ["r²SCAN single point with band energies, 4 runs (6 atoms, 432 k-points): from 16 s (bands at 149 k-points) to 22 s (bands at 320 k-points) on 4 vCPUs (AMD EPYC), summing to 72 s.", "r²SCAN single point with band energies, 4 runs (6 atoms, 432 k-points): from 7 s (bands at 360 k-points) to 13 s (bands at 908 k-points) on 16 vCPUs (AMD EPYC), summing to 40 s.", "BoltzTraP2, band interpolation and Boltzmann transport, 4 runs (6 atoms, 5 bands): from 8 s (360 irreducible k-points) to 35 s (2,356 irreducible k-points) on 4 vCPUs (AMD EPYC), summing to 69 s.", "Together these used 20 vCPU-minutes."]}}